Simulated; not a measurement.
{"material": "amorphous Al₅₇Ge₃₁Y₁₂ oxide", "family": "silicate glasses and oxynitrides", "design": {"base": "Al", "second": "Y", "second_percent": 12, "third": "Ge", "third_percent": 31, "fourth": null, "fourth_percent": 0, "nitrogen": 0}, "nominal_atomic_percent": {"Al": 21.47, "Ge": 11.68, "O": 62.34, "Y": 4.52}, "method": "The learned potential PET-MAD-S 1.6 cooled 6 melts of about 100 atoms (starting temperature 3200 to 4000 K) at 69 to 87 K/ps, with its pressure corrected to DFT's, to 45% of their starting temperature, and then to 300 K in a few ps. r²SCAN+rVV10 then relaxed each glass's atoms and volume at 0 K. Springs kept the hot anions from pairing. So fast a quench leaves more disorder than a real glass has, and the composition may really crystallise or unmix. VASP then calculated the cells in r²SCAN+rVV10 at one k-point, without spin. A cell counts as relaxed if no force is over 0.15 eV/Å. A learned potential proposes how the ions follow a strain or a field, and directions in which it slides are pinned. That can leave one cell's modulus a fifth too high. The moduli are Voigt's averages, an upper bound. Neighbours are counted within 1.32 times the cation's usual distance to its three nearest anions, and their means are over the cations. The mean bond length averages each kind of bond's median. The formation energy is from the elements' crystals and molecules, whose runs had their own cutoff and k-meshes, with no correction. The electrons' responses are plain r²SCAN's. The spectrum is of independent electrons on a finer mesh, with the empty bands raised by HSE06's shift. Tauc's line is fitted where α is 30,000 to 200,000 per cm, and no gap is given where it ends well below the cells' lowest transitions. The index is at 633 nm, from ε∞ in a finite field, with that spectrum's dispersion.", "check_against_measurements": {"summary": "Against measurements on dense films and bulk glasses of oxides and oxynitrides, this method's mean error, and its root-mean-square error in a change, were: density 1% low and 5% (45 cases); Young's modulus 18% low and 21% (29 cases); index 1% high and 3% (34 cases); dielectric constant κ 3% low and 37% (76 cases); Tauc gap 13% low and 23% (31 cases, and 1 with no value). Over amorphous materials of all sorts, they were 1% high and 2% for 50 bond lengths, and 1% high and 13% for 53 coordination numbers. No formation energy or thermal conductivity was compared.", "properties": {"density": {"bar": "met", "least_change_taken_as_resolved": "12%"}, "Young's modulus": {"bar": "missed, with an error in a change of 21% (23% among films), against a bar of 11% and 64% for predicting no change", "least_change_taken_as_resolved": "26%"}, "refractive index": {"bar": "missed, with an error in a change of 4.1% among films, against a bar of 3.5% and 19% for predicting no change", "least_change_taken_as_resolved": "7%"}, "dielectric constant κ": {"bar": "missed, with an error in a change of 37% (45% among films), against a bar of 15% and 90% for predicting no change", "least_change_taken_as_resolved": "57%"}, "Tauc gap": {"bar": "missed, with an error in a change of 23%, against a bar of 9% and 39% for predicting no change", "least_change_taken_as_resolved": "26%"}, "mean bond length": {"bar": "missed, with an error in a change of 2.7% among films, against a bar of 2% and 22% for predicting no change", "least_change_taken_as_resolved": "4%"}, "mean coordination number": {"bar": "missed, with an error in a change of 13% (15% among films), against a bar of 10% and 69% for predicting no change", "least_change_taken_as_resolved": "17%"}}}, "density_g_per_cm3": {"mean": 3.934, "standard_error": 0.072, "cells": 6}, "youngs_modulus_gpa": {"mean": 115.2, "standard_error": 7.682, "cells": 6}, "refractive_index": {"mean": 1.738, "standard_error": 0.017, "cells": 4}, "static_dielectric_constant": {"mean": 9.131, "standard_error": 0.413, "cells": 4}, "tauc_gap_ev": {"mean": 4.9, "standard_error": 0.141, "cells": 4}, "mean_coordination": {"mean": 4.796, "standard_error": 0.089, "cells": 6}, "mean_bond_length_angstrom": {"mean": 1.891, "standard_error": 0.008, "cells": 6}, "formation_energy_ev_per_atom": {"mean": -2.777, "standard_error": 0.007, "cells": 6}, "reuss_lower_bound_on_youngs_modulus_gpa": 98.905, "neighbours": {"Al": {"O": {"number": 4.589, "median_distance_angstrom": 1.806}}, "Ge": {"O": {"number": 4.414, "median_distance_angstrom": 1.787}}, "O": {"Al": {"number": 1.583, "median_distance_angstrom": 1.806}, "Ge": {"number": 0.826, "median_distance_angstrom": 1.787}, "Y": {"number": 0.489, "median_distance_angstrom": 2.337}}, "Y": {"O": {"number": 6.778, "median_distance_angstrom": 2.337}}}, "spectrum": {"note": "Near and below the gap it includes the defect states that so fast a quench leaves.", "photon_energy_ev": [3.9, 4.4, 4.9, 5.4, 5.9, 6.4, 6.9, 7.4, 7.9], "epsilon_2": [0.0, 0.0, 0.009, 0.099, 0.233, 0.487, 0.723, 1.033, 1.319]}, "notes_on_the_results": {"remarks": ["HSE06's highest filled and lowest empty levels at Γ, which may be a defect's, lie 4.89, 4.61, 4.95, 4.67 eV apart in the cells. It puts the six levels on each side of the gap 1.27 eV further apart, on average, than r²SCAN does.", "Tauc's line is fitted to the cells' mean r²SCAN spectrum of independent electrons, raised by that much, where α is 30,000 to 200,000 cm⁻¹. α first reaches 10,000 cm⁻¹ at 5.25 eV and 100,000 cm⁻¹ at 6.70 eV.", "The cells' own indices are 1.721, 1.756, 1.700, 1.776, and those cells' mean density is 3.885 g/cm³."]}, "run_times": ["melt and quench on the learned potential PET-MAD-S 1.6 (with VASP's single points, to correct its pressure), 6 runs (98 to 101 atoms): 3,896 to 9,522 s each on 4 vCPUs (AMD EPYC, Intel Xeon).", "r²SCAN+rVV10 relaxation in VASP, 6 runs (98 to 101 atoms): 420 to 1,017 s each on 16 vCPUs (AMD EPYC).", "r²SCAN response to a field in VASP, 4 runs (98 to 101 atoms): 870 to 1,689 s each on 16 vCPUs (AMD EPYC, Intel Xeon).", "r²SCAN+rVV10 force constants in VASP, 4 runs (98 to 101 atoms): 830 to 1,391 s each on 16 vCPUs (AMD EPYC, Intel Xeon).", "r²SCAN+rVV10 elastic constants in VASP, 6 runs (98 to 101 atoms): 691 to 1,602 s each on 16 vCPUs (AMD EPYC, Intel Xeon).", "HSE06 levels in VASP, 4 runs (98 to 101 atoms): 93 to 238 s each on 16 vCPUs (AMD EPYC, Intel Xeon).", "r²SCAN optical spectrum in VASP, 4 runs (98 to 101 atoms): 280 to 1,113 s each on 16 vCPUs (AMD EPYC, Intel Xeon)."]}